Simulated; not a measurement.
{"formula": "LaTaO4", "space_group": "Pbca", "property": "a calculation that gave no result", "of": {"calculation": "a core-hole calculation", "settings": {"element": "La", "functional": "hse06"}}, "method": {"name": "a core-hole calculation in HSE06, for the crystal as relaxed in r²SCAN", "program": "dft"}, "notes": ["The remaining notes are on the crystal's structure and ground state.", "A real form can lie above another if it is made at high pressure or temperature. DFT can also misrank two forms, as r²SCAN puts rutile above anatase, and hcp Co above bcc.", "In a wide-gap oxide of Ti, V, Nb, Ta, Mo or W, the gap in r²SCAN is typically 0 to 15% below the measured edge of absorption, by our tests."], "structure": {"cell": {"a": 7.523, "b": 7.962, "c": 11.1}, "sites": [["La", "8c", 0.247, 0.1275, 0.0262], ["Ta", "8c", 0.0003, 0.6156, 0.7503], ["O", "8c", 0.0021, 0.1265, 0.2472], ["O", "8c", 0.07, 0.122, 0.5801], ["O", "8c", 0.0685, 0.6266, 0.5793], ["O", "8c", 0.2499, 0.126, 0.8067]], "relaxed_in": "r²SCAN", "starting_structure": "a calculated one from the Materials Project"}, "ground_state": {"method": "r²SCAN", "program": "dft", "energy_above_hull_meV_per_atom": 19, "magnetic_order": "none"}, "notes_on_the_results": {"notes": ["The supercell needed more memory than a run is given here.", "The remaining notes are on the crystal's structure and ground state.", "The crystal's structure is within 0.1 Å of space group Pbcm.", "The crystal lies 19 meV per atom above another structure of this formula, a measured one (COD 1528966) in space group P2_1/c."]}, "run_times": {"this_calculation": ["HSE06 single point (48 atoms, 8 k-points): 58 s on 16 vCPUs (AMD EPYC).", "r²SCAN DFPT permittivity and Born charges with their ground state (48 atoms, 18 k-points, further k-points of its own for the field's response): 78 s on 16 vCPUs (AMD EPYC).", "pydefect, image-charge correction: 1 s on 4 vCPUs (AMD EPYC).", "HSE06 ΔSCF core-level binding energy from a ground state and a spin-polarised core-hole run, out of memory (96 atoms, 4 k-points): 21 s on 32 vCPUs (AMD EPYC).", "Together these used 48 vCPU-minutes."]}}